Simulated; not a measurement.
{"formula": "Ca2Ge3O8", "space_group": "C2/m", "property": "point defect", "of": {"defect": "Co on Ge's site", "site": ["Ge", "2a", 0, 0, 0]}, "method": {"name": "HSE06 supercell at one k-point, with the atoms held where r²SCAN left them after a search in PBEsol, and corrected for its size", "program": "VASP 6.6.1, with our DFT code for the band gap and the permittivities, and pydefect 0.10.1 for the correction", "known_error": "Twelve levels of V to Ni in five semiconductors, none an oxide or halide, lay 0.2 eV too near the valence band on average and up to 0.75."}, "notes": ["VASP then ran HSE06 on four of the defect's structures and on the perfect cell, with the atoms held. Those are the states that were stable in r²SCAN or might become so, with any other spin that lay lowest in PBEsol but that neither of the two could hold, and the hybrid hasn't tested any other charge. The valence-band top is the perfect cell's highest level, moved by r²SCAN's step from its k-point to the true top, and the gap of 5.1 eV is HSE06's by our DFT code.", "Only the nearest neighbours are listed, so longer bonds may be left out.", "The remaining notes are on the crystal's structure and ground state.", "The gap in r²SCAN is typically 20 to 30% too narrow, by our tests."], "caution": "Some of these results are doubtful; see the notes after them.", "structure": {"cell": {"a": 11.143, "b": 5.88, "c": 4.92, "beta": 110.17}, "sites": [["Ca", "4i", 0.2771, 0, 0.8354], ["Ge", "2a", 0, 0, 0], ["Ge", "4h", 0, 0.2642, 0.5], ["O", "4i", 0.0972, 0, 0.4031], ["O", "4i", 0.3948, 0, 0.5387], ["O", "8j", 0.0983, 0.2205, 0.8899]], "relaxed_in": "r²SCAN", "starting_structure": "a calculated one from the Open Quantum Materials Database"}, "values": {"host_band_gap_eV": 5.06, "stable_charges": [1, 0, -1, -2], "transition_levels": [{"charges": "+1/0", "above_valence_band_eV": 0.09, "below_conduction_band_eV": 4.97}, {"charges": "0/-1", "above_valence_band_eV": 2.05, "below_conduction_band_eV": 3.01}, {"charges": "-1/-2", "above_valence_band_eV": 4.23, "below_conduction_band_eV": 0.83}]}, "ground_state": {"method": "r²SCAN", "program": "our DFT code", "energy_above_hull_meV_per_atom": 18, "magnetic_order": "none"}, "notes_on_the_results": {"notes": ["Charges from +1 to −3 were calculated, in a supercell of 78 atoms whose images lie 9.8 Å apart. There, at one mean-value k-point, away from Γ, VASP relaxed 25 defect structures with PBEsol, and then, with r²SCAN, the best at each charge that the defect held. A relaxation stops, often at its first step in the second functional, once it is predicted to gain under 4 meV more in the first or 8 meV in the second, and that gain is counted. One that runs out of steps may have up to 50 meV left. The size correction (after Kumagai and Oba) uses a static permittivity of 8.2 to 12.4 by axis. Of two sites it is on the one that is lowest at a charge of −1, by 0.21 eV in PBEsol. Its other charges were started only there, and on another site its levels may differ.", "As the Fermi level rises through the gap, the defect's charge goes from +1 to 0, then −1, then −2. (+1/0) lies 0.09 eV above the valence-band top and 4.97 eV below the conduction-band bottom. (0/−1) lies 2.05 eV above the valence-band top and 3.01 eV below the conduction-band bottom. (−1/−2) lies 4.23 eV above the valence-band top and 0.83 eV below the conduction-band bottom.", "Counting from the valence-band top, the study from r²SCAN's energies, in the same gap, has (+1/0) at 0.77 eV; (0/−1) at 2.57 eV; (−1/−2) at 4.90 eV.", "At a charge of −1, it has 6 O at 1.91 Å, where Ge had 6 O at 1.90 Å. At a charge of −2, with three unpaired electrons and 90% of the atoms' spin on one Co, it has 6 O at 2.04 Å, where Ge had 6 O at 1.90 Å. At a charge of 0, with one unpaired electron and 88% of the atoms' spin on one Co, it has 6 O at 1.85 to 1.90 Å, where Ge had 6 O at 1.90 Å. At a charge of +1, with two unpaired electrons and 90% of the atoms' spin on one Co, it has 6 O at 1.85 Å, where Ge had 6 O at 1.90 Å.", "At a charge of −3 at least one starting structure didn't settle, or rearranged the whole cell, and is left out. Where Co has a partly filled d or f shell, its levels are less sure, since its structures and spins come from semilocal functionals, and a hybrid too can misplace such a shell.", "The level (+1/0) lies so near the valence-band top that the charge +1 may not be stable. In the study in r²SCAN, the last hole at a charge of +1 is bound hardly more deeply, if at all, than one that traps itself in the perfect crystal, which gains 0.81 eV with its self-interaction avoided. So it may belong or pass to the host, and that charge may not be stable. HSE06 often makes so wide a gap too narrow, by a few tenths of an eV or, in the widest, by over 2 eV, so levels may lie further from one edge or both than is given, and one just inside the true gap may be missed."]}, "run_times": {"this_property": ["Our DFT code, r²SCAN single point (13 atoms, 60 k-points): 5 s on 4 vCPUs (Intel Xeon).", "Our DFT code, HSE06 single point with band energies (13 atoms, 32 k-points, bands at 4 k-points): 42 s on 16 vCPUs (AMD EPYC).", "Our DFT code, r²SCAN single point with band energies (13 atoms, 135 k-points, bands at 4 k-points): 11 s on 4 vCPUs (AMD EPYC).", "Our DFT code, r²SCAN DFPT Γ-point phonons, permittivity and Born charges with their ground state (13 atoms, 60 k-points, further k-points of its own for the field's response): 46 s on 4 vCPUs (Intel Xeon 6975P-C).", "pydefect, finite-size charge corrections, 30 runs: 2 to 3 s each on 4 vCPUs, summing to 71 s.", "Its runs, timed or not, include those on the perfect crystal, and the semilocal search for the defect's structures."]}}